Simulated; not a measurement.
{"formula": "Cs2K3TlBr6", "space_group": "C2/m", "property": "effective masses", "method": {"name": "r²SCAN+rVV10 without spin–orbit coupling or phonons, as the bare bands' conductivity masses, averaged over each edge's carriers at 300 K", "program": "The DFT code and BoltzTraP2 26.3.1"}, "notes": ["A carrier's mass is the harmonic mean over directions.", "The distance to the next band is the least at one k-point, among the states within 0.1 eV of the edge.", "Spin–orbit coupling on its heavy atoms can change the masses markedly.", "Coordinates of k are in the reciprocal axes of the conventional cell.", "The remaining notes are on the crystal's structure and ground state.", "Without spin–orbit coupling, the gap in r²SCAN+rVV10 of a halide of Tl or Pb is typically about 10% too narrow.", "With spin–orbit coupling a gap in r²SCAN+rVV10 is usually too narrow, so it needn't be nearer the real one than the gap without."], "caution": "Some of these results are doubtful; see the notes after them.", "values": {"electron_mass_mₑ": 0.89, "electron_masses_by_direction_mₑ": {"along b": 0.46, "at 3° from c": 1.1, "at 3° from the normal to the bc plane": 3.5}, "electron_density_of_states_mass_mₑ": 1.0, "effective_density_of_conduction_states_at_300_K_per_cm3": 2.6e+19, "conduction_bottom_at": "zone-boundary point k = (0, 0, 0.5)", "distance_to_the_next_conduction_band_eV": 0.4, "hole_mass_mₑ": 3.8, "hole_masses_by_direction_mₑ": {"at 18° from [10−1]": 2.5, "at 23° from [101]": 4.4, "along b": 6.7}, "hole_density_of_states_mass_mₑ": 4.4, "effective_density_of_valence_states_at_300_K_per_cm3": 2.3e+20, "valence_top_at": "zone-boundary point k = (1, 0, −0.5)", "distance_to_the_next_valence_band_eV": 0.5}, "structure": {"cell": {"a": 20.991, "b": 4.751, "c": 9.673, "beta": 104.55}, "sites": [["Cs", "4i", 0.3346, 0, 0.1688], ["K", "2a", 0, 0, 0], ["K", "4i", 0.3328, 0, 0.6635], ["Tl", "2c", 0, 0, 0.5], ["Br", "4i", 0.1599, 0, 0.1011], ["Br", "4i", 0.1668, 0, 0.5639], ["Br", "4i", 0.4931, 0, 0.7474]], "relaxed_in": "r²SCAN+rVV10", "starting_structure": "a calculated one from the Alexandria database"}, "ground_state": {"method": "r²SCAN+rVV10", "program": "dft", "energy_above_hull_meV_per_atom": 32, "magnetic_order": "none"}, "notes_on_the_results": {"on_the_method": {"known_error": "We have no test on bands as narrow as its holes', whose masses depend strongly on the functional, and whose real carriers often hop as small polarons."}}, "run_times": {"this_property": ["r²SCAN+rVV10 single point with band energies, 5 runs (12 atoms, 24 k-points): from 7 s (bands at 40 k-points) to 23 s (bands at 320 k-points) on 16 vCPUs (Intel Xeon), summing to 70 s.", "BoltzTraP2, band interpolation and Boltzmann transport (12 atoms, 3 bands, 463 irreducible k-points): 2 s on 4 vCPUs (AMD EPYC).", "Together these used 19 vCPU-minutes."]}}